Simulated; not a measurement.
{"material": "amorphous SiO₂/largely crystalline HfO₂ with an oxide layer of 75% Na and 25% Ti", "family": "dipole layers between amorphous silica and largely crystalline hafnia", "design": {"dopant": "Ti", "codopant": "Na", "share": 75}, "added_cations_1e14_per_cm2": {"Na": 5.44, "Ti": 1.81}, "method": "Learned potentials made this structure. NEP89 quenched the two films, and PET-MAD relaxed them, and then, with every mass set to 25 u, melted the middle of the stack at 5000 K, held it at 3200 K for 4.5 ps, cooled it to 1400 K in 9 ps and then to 100 K, and relaxed it. r²SCAN at 500 eV (PAW, Γ point, dipole correction) then relaxed it for up to 12 steps, towards 0.12 eV/Å. Atoms tagged 0 stayed where the potentials put them, and those tagged 2 moved as one body. The undoped stacks' and crystalline oxides' values were calculated beforehand in the DFT code, with the same PAW files. A threshold shift is the vacuum step of a blank, which is the same stack with a layer of HfO₂, less this stack's.", "check_against_measurements": "This method missed its check: for six elements, differences between mean shifts were 0.32 V off, where 0.25 was allowed and predicting no change gives 0.44. That supports a large change's direction, and not its size. The other quantities are unchecked. No measured shift was compared for Na. Measured with Ti alone, in other stacks: about +0.25 V for 1 nm of its oxide (Maeng et al., Applied Physics Letters 96, 082905, 2010).", "limits": "There is no silicon channel, gate metal or fixed charge, and the layer was put at the interface by hand. The potentials have no explicit long-range electrostatics. PET-MAD's energies favour large dipoles more than r²SCAN's do, so it probably exaggerates differences between layers. The slab's free faces can set its gap. The melt's height is fixed by an assumed volume for each oxide, which the added thickness mostly repeats.", "note": "This is one small glass. Its step scatters from glass to glass by 0.6 to 1.2 V, depending on the layer, so only the mean of many is a prediction. A state's shares are as the DFT code divides it among the atoms, and another division would give other shares.", "zero_of_the_shifts": "The blank only adds HfO₂ to HfO₂, which should shift nothing, yet its vacuum step lies 0.26 ± 0.05 V from that of the stack with no layer, for an unknown cause. So the zero of these shifts is unsure by about that much, and those from the blank were mostly more negative than the measured ones.", "threshold_shift_of_all_cells_V": {"mean": -1.309, "standard_error": 0.075, "cells": 128, "mean_from_the_stack_with_no_layer": -1.045}, "r2SCAN": {"vacuum_step_hafnia_less_silica_eV": -0.7, "slab_gap_eV": 3.494, "highest_filled_state_shares": {"Si": 0.0, "O": 0.9, "Hf": 0.05, "Na": 0.05, "Ti": 0.0}, "lowest_empty_state_shares": {"Si": 0.01, "O": 0.25, "Hf": 0.05, "Na": 0.01, "Ti": 0.69}, "threshold_shift_V": -1.141, "largest_force_left_eV_per_angstrom": 0.067, "dopants": {"Na": {"effective_coordination_number": 4.18, "oxygen_bond_angstrom": 2.394, "share_of_its_oxygens_on_Si": 0.57, "share_of_its_oxygens_on_Hf": 0.43}, "Ti": {"effective_coordination_number": 4.15, "oxygen_bond_angstrom": 1.837, "share_of_its_oxygens_on_Si": 0.25, "share_of_its_oxygens_on_Hf": 0.62}}, "Si_O_Si_bridges": 44, "oxygens_on_one_Si": 8, "O_O_bonds": 0}, "structure_from_the_learned_potentials": {"cell_angstrom": [10.5, 10.5, 28.0], "elements": "Si O O O O Si Si O O O Si O Si O O Si Si O Si Si O O O O O O O Si O O Si O O O O O O O Si O Si Si O O Si O Si O O O O Si O O O O Si O O O Si O O Si O O Si O O Si Si Si O O O O Hf O O Hf Hf O O O O O Hf O O O O O Hf O O O Hf O O O O O O Hf O O Hf Hf Hf O O O O O Hf O O Hf Hf Hf O O Hf O O Hf O O O O Hf Hf O O Hf O Hf O Hf Hf O Hf Hf O O Na O Na Na Ti O Ti Na O Na O Na O O", "tags": "111110100100100011010101010011010011110010011010100100100001111001011011112111211211121112121122212211112122121221111112222221212122112222122222111111111111111", "positions_angstrom": [[8.172, 3.248, 12.413], [5.965, 5.944, 16.826], [2.63, 8.522, 10.681], [8.477, 8.123, 10.268], [0.333, 4.604, 12.666], [1.683, 9.349, 5.819], [9.188, 6.858, 9.525], [3.358, 4.165, 8.415], [4.925, 0.256, 5.576], [5.175, 6.726, 14.358], [9.61, 0.079, 6.003], [5.833, 0.377, 8.043], [3.052, 1.597, 11.398], [0.012, 7.313, 8.695], [5.95, 8.423, 5.247], [5.747, 9.278, 8.313], [7.974, 1.741, 9.859], [3.355, 5.342, 12.885], [7.364, 8.308, 6.091], [5.553, 2.59, 11.437], [2.105, 6.207, 7.662], [9.609, 6.927, 13.228], [8.967, 1.576, 5.825], [4.542, 1.458, 12.059], [4.511, 8.769, 7.368], [5.264, 8.826, 9.804], [7.072, 8.589, 7.674], [4.584, 9.181, 5.774], [8.503, 0.235, 10.17], [2.206, 0.301, 11.879], [1.116, 0.447, 8.124], [4.638, 3.914, 11.137], [8.209, 4.13, 6.515], [3.106, 8.949, 5.096], [8.205, 4.857, 12.472], [0.047, 9.3, 11.486], [6.378, 2.036, 10.165], [3.473, 0.227, 15.513], [8.014, 2.541, 6.747], [8.266, 6.064, 8.416], [5.681, 7.25, 15.821], [0.682, 6.831, 7.29], [0.907, 7.991, 6.212], [8.174, 9.547, 12.573], [3.9, 6.849, 13.289], [1.533, 2.036, 8.109], [8.893, 9.46, 11.177], [8.243, 2.182, 8.319], [2.146, 5.029, 10.456], [2.145, 10.183, 7.131], [6.48, 2.259, 6.339], [1.509, 9.652, 10.93], [10.131, 0.107, 7.561], [10.202, 5.732, 6.634], [6.611, 2.814, 12.659], [7.892, 6.78, 5.922], [8.597, 5.654, 6.866], [3.987, 2.076, 7.149], [8.492, 9.428, 5.684], [9.718, 5.877, 10.675], [3.111, 4.38, 11.629], [3.85, 6.577, 9.45], [8.694, 2.712, 10.962], [5.31, 1.259, 6.78], [0.48, 10.253, 5.125], [3.353, 1.836, 9.808], [3.064, 2.584, 8.347], [1.227, 10.425, 9.584], [4.671, 7.394, 11.896], [2.675, 5.5, 8.982], [4.096, 7.836, 10.426], [9.649, 5.68, 12.294], [1.766, 0.463, 17.248], [7.133, 2.778, 19.109], [1.873, 9.361, 21.091], [8.912, 8.322, 17.24], [7.247, 9.552, 17.459], [3.586, 0.255, 19.173], [8.871, 9.361, 21.089], [3.515, 9.639, 17.422], [1.885, 6.971, 18.735], [3.623, 9.034, 22.903], [1.91, 8.386, 17.204], [1.705, 2.943, 17.191], [0.09, 0.281, 19.207], [1.868, 1.388, 20.889], [0.037, 4.308, 17.534], [0.121, 5.528, 19.226], [3.815, 5.444, 19.043], [5.372, 4.109, 21.089], [3.564, 3.049, 15.56], [8.873, 4.112, 21.092], [5.252, 6.924, 18.782], [3.632, 8.085, 19.09], [3.621, 1.342, 22.843], [0.121, 6.594, 22.854], [3.623, 10.473, 21.373], [8.876, 5.6, 17.318], [7.122, 6.592, 22.849], [1.873, 4.112, 21.088], [0.16, 8.022, 18.954], [7.161, 0.254, 19.238], [3.556, 2.726, 18.881], [5.406, 1.662, 18.768], [0.124, 3.783, 22.902], [6.966, 8.058, 18.797], [5.372, 7.888, 22.479], [0.121, 10.475, 21.374], [7.212, 4.29, 17.688], [7.12, 3.783, 22.904], [0.064, 2.845, 19.051], [0.121, 9.036, 22.902], [8.87, 1.389, 20.892], [5.476, 0.204, 17.308], [3.474, 4.064, 17.389], [5.466, 3.29, 17.328], [2.396, 2.952, 12.023], [8.859, 1.645, 18.775], [8.904, 6.976, 18.775], [8.871, 7.889, 22.48], [8.873, 6.64, 20.895], [3.623, 6.592, 22.851], [5.371, 2.637, 22.478], [5.369, 1.388, 20.893], [0.121, 1.342, 22.845], [1.722, 1.66, 18.877], [7.12, 9.034, 22.903], [8.801, 0.35, 17.195], [5.37, 6.636, 20.896], [8.81, 3.099, 17.246], [8.872, 2.637, 22.478], [1.871, 7.89, 22.483], [9.068, 2.604, 13.601], [7.054, 5.524, 19.26], [0.122, 5.227, 21.38], [5.373, 9.359, 21.087], [3.623, 5.226, 21.378], [7.122, 1.341, 22.85], [0.102, 9.49, 17.289], [7.122, 5.224, 21.377], [1.87, 6.64, 20.898], [1.872, 2.637, 22.475], [7.123, 10.475, 21.376], [3.622, 3.783, 22.903], [6.803, 8.396, 15.675], [8.832, 8.248, 14.726], [1.896, 5.505, 17.284], [7.045, 7.475, 12.515], [5.217, 1.642, 14.633], [2.389, 1.677, 15.738], [2.736, 7.718, 13.834], [0.233, 3.376, 14.012], [9.505, 0.379, 14.026], [0.147, 4.375, 15.422], [1.941, 9.676, 14.104], [4.63, 7.957, 16.851], [0.939, 6.772, 14.787], [1.157, 1.796, 14.402], [0.099, 9.454, 15.369]]}, "structure_after_r2SCAN": {"cell_angstrom": [10.5, 10.5, 28.0], "elements": "Si O O O O Si Si O O O Si O Si O O Si Si O Si Si O O O O O O O Si O O Si O O O O O O O Si O Si Si O O Si O Si O O O O Si O O O O Si O O O Si O O Si O O Si O O Si Si Si O O O O Hf O O Hf Hf O O O O O Hf O O O O O Hf O O O Hf O O O O O O Hf O O Hf Hf Hf O O O O O Hf O O Hf Hf Hf O O Hf O O Hf O O O O Hf Hf O O Hf O Hf O Hf Hf O Hf Hf O O Na O Na Na Ti O Ti Na O Na O Na O O", "tags": "111110100100100011010101010011010011110010011010100100100001111001011011112111211211121112121122212211112122121221111112222221212122112222122222111111111111111", "positions_angstrom": [[8.141, 3.275, 12.398], [5.942, 5.983, 16.706], [2.596, 8.483, 10.615], [8.469, 8.136, 10.244], [0.296, 4.566, 12.565], [1.683, 9.349, 5.819], [9.179, 6.869, 9.515], [3.358, 4.165, 8.415], [4.925, 0.256, 5.576], [5.15, 6.721, 14.258], [9.61, 0.079, 6.003], [5.833, 0.377, 8.043], [3.056, 1.57, 11.373], [0.012, 7.313, 8.695], [5.95, 8.423, 5.247], [5.747, 9.278, 8.313], [7.966, 1.745, 9.86], [3.322, 5.319, 12.861], [7.364, 8.308, 6.091], [5.538, 2.584, 11.424], [2.105, 6.207, 7.662], [9.626, 6.937, 13.17], [8.967, 1.576, 5.825], [4.54, 1.443, 12.042], [4.511, 8.769, 7.368], [5.255, 8.828, 9.797], [7.072, 8.589, 7.674], [4.584, 9.181, 5.774], [8.505, 0.242, 10.158], [2.226, 0.263, 11.845], [1.116, 0.447, 8.124], [4.617, 3.9, 11.109], [8.209, 4.13, 6.515], [3.106, 8.949, 5.096], [8.174, 4.884, 12.447], [0.034, 9.295, 11.462], [6.369, 2.026, 10.158], [3.436, 0.244, 15.369], [8.014, 2.541, 6.747], [8.266, 6.064, 8.416], [5.648, 7.28, 15.706], [0.682, 6.831, 7.29], [0.907, 7.991, 6.212], [8.149, 9.557, 12.548], [3.864, 6.838, 13.22], [1.533, 2.036, 8.109], [8.886, 9.465, 11.162], [8.243, 2.182, 8.319], [2.136, 5.041, 10.446], [2.145, 10.183, 7.131], [6.48, 2.259, 6.339], [1.499, 9.628, 10.906], [10.131, 0.107, 7.561], [10.202, 5.732, 6.634], [6.584, 2.838, 12.643], [7.892, 6.78, 5.922], [8.597, 5.654, 6.866], [3.987, 2.076, 7.149], [8.492, 9.428, 5.684], [9.697, 5.869, 10.639], [3.093, 4.357, 11.605], [3.872, 6.563, 9.411], [8.675, 2.728, 10.954], [5.31, 1.259, 6.78], [0.48, 10.253, 5.125], [3.364, 1.804, 9.783], [3.064, 2.584, 8.347], [1.211, 10.42, 9.576], [4.643, 7.373, 11.841], [2.675, 5.5, 8.982], [4.08, 7.829, 10.384], [9.631, 5.679, 12.254], [1.743, 0.493, 17.106], [7.096, 2.828, 18.959], [1.835, 9.414, 20.935], [8.862, 8.367, 17.114], [7.21, 9.6, 17.319], [3.558, 0.306, 19.02], [8.833, 9.414, 20.933], [3.484, 9.676, 17.286], [1.857, 7.004, 18.585], [3.585, 9.088, 22.748], [1.887, 8.416, 17.069], [1.676, 2.98, 17.044], [0.046, 0.328, 19.044], [1.83, 1.441, 20.733], [0.004, 4.344, 17.4], [0.09, 5.574, 19.074], [3.772, 5.49, 18.889], [5.334, 4.162, 20.934], [3.512, 3.082, 15.398], [8.835, 4.166, 20.937], [5.214, 6.966, 18.645], [3.603, 8.137, 18.954], [3.584, 1.395, 22.688], [0.083, 6.647, 22.698], [3.586, 10.526, 21.217], [8.842, 5.635, 17.17], [7.084, 6.646, 22.693], [1.835, 4.165, 20.932], [0.124, 8.053, 18.798], [7.124, 0.305, 19.075], [3.525, 2.773, 18.727], [5.373, 1.709, 18.615], [0.087, 3.836, 22.747], [6.912, 8.107, 18.658], [5.334, 7.941, 22.324], [0.083, 10.528, 21.218], [7.176, 4.321, 17.539], [7.083, 3.836, 22.749], [0.027, 2.888, 18.903], [0.083, 9.089, 22.747], [8.832, 1.442, 20.737], [5.442, 0.26, 17.136], [3.436, 4.099, 17.235], [5.433, 3.309, 17.154], [2.378, 2.926, 11.971], [8.824, 1.687, 18.612], [8.854, 7.008, 18.625], [8.833, 7.942, 22.324], [8.835, 6.693, 20.739], [3.585, 6.645, 22.696], [5.333, 2.69, 22.323], [5.332, 1.441, 20.737], [0.084, 1.395, 22.69], [1.69, 1.705, 18.724], [7.082, 9.087, 22.748], [8.75, 0.397, 17.023], [5.332, 6.689, 20.74], [8.774, 3.131, 17.089], [8.834, 2.69, 22.323], [1.833, 7.943, 22.327], [9.019, 2.628, 13.59], [7.029, 5.566, 19.108], [0.084, 5.28, 21.224], [5.335, 9.412, 20.931], [3.585, 5.279, 21.222], [7.085, 1.394, 22.694], [0.072, 9.512, 17.17], [7.085, 5.278, 21.222], [1.833, 6.693, 20.742], [1.834, 2.69, 22.319], [7.085, 10.528, 21.22], [3.584, 3.836, 22.747], [6.76, 8.43, 15.536], [8.813, 8.243, 14.654], [1.863, 5.543, 17.129], [6.991, 7.527, 12.496], [5.262, 1.627, 14.728], [2.361, 1.697, 15.592], [2.699, 7.72, 13.737], [0.209, 3.375, 13.934], [9.453, 0.413, 14.008], [0.129, 4.42, 15.305], [1.903, 9.676, 14.025], [4.578, 7.983, 16.71], [0.93, 6.795, 14.746], [1.104, 1.778, 14.282], [0.073, 9.447, 15.259]]}, "run_times": ["melt and quench of 2 cells with the learned potential PET-MAD, 64 runs (159 atoms): 2,550 to 6,234 s each on 4 vCPUs (AMD EPYC, Intel Xeon).", "r²SCAN relaxation, 128 runs (159 atoms): 99 to 938 s each on 16 vCPUs (AMD EPYC, Intel Xeon).", "HSE06 single point, 4 runs (159 atoms): 542 to 815 s each on 16 vCPUs (AMD EPYC, Intel Xeon)."]}